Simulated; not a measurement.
{"formula": "GdPuCl6", "space_group": "C2", "property": "effective masses", "method": {"name": "r²SCAN+rVV10 without spin–orbit coupling or phonons, as the bare bands' conductivity masses, averaged over each edge's carriers at 300 K", "program": "The DFT code and BoltzTraP2 26.3.1"}, "notes": ["The layers lie in the ab plane.", "A carrier's mass is the harmonic mean over directions.", "The distance to the next band is the least at one k-point, among the states within 0.1 eV of the edge.", "A density-of-states mass is that of one band with both spins which would hold as many carriers.", "The moments are held in their order, which a real crystal may have lost at 300 K. Another order, even of nearly the same energy, can halve or double a heavy mass.", "Values are capped at 50 mₑ. A heavier mass is only rough, and the interpolation's noise can make it far too light.", "In reality an actinide's 5f bands are much changed by spin–orbit coupling and by correlation, which are left out, so the figures for any edge that is made of them are only a rough guide.", "Coordinates of k are in the reciprocal axes of the conventional cell.", "The remaining notes are on the crystal's structure and ground state.", "A partly filled 5f shell has several states in r²SCAN, and a calculation can end in one that is up to 0.1 eV per atom above the lowest, with another gap and another ranking of the magnetic orders.", "r²SCAN puts the filled 5f levels of plutonium too high and the empty ones too low, so the real gap may be much wider than r²SCAN's, as it was by 1.5 to 2 eV in our tests of three dioxides.", "With spin–orbit coupling a gap in r²SCAN+rVV10 is usually too narrow, so it needn't be nearer the real one than the gap without.", "r²SCAN+rVV10 can choose the wrong magnetic order, or give one to a crystal that really has none."], "caution": "Some of these results are doubtful; see the notes after them.", "structure": {"cell": {"a": 7.096, "b": 12.171, "c": 6.25, "beta": 112.18}, "sites": [["Gd", "2a", 0, 0, 0], ["Pu", "2a", 0, 0.6675, 0], ["Cl", "4c", 0.2257, 0.8357, 0.2553], ["Cl", "4c", 0.2372, 0.0085, 0.7541], ["Cl", "4c", 0.2445, 0.6545, 0.7498]], "relaxed_in": "r²SCAN+rVV10", "starting_structure": "a calculated one from the Open Quantum Materials Database"}, "values": {"electron_mass_mₑ": "over 50", "electron_masses_by_direction_mₑ": {"along b": "over 50", "at 5° from [101]": "over 50", "at 3° from [10−1]": "over 50"}, "electron_mass_within_layers_mₑ": "over 50", "electron_density_of_states_mass_mₑ": 18, "effective_density_of_conduction_states_at_300_K_per_cm3": 2e+21, "conduction_bottom_at": "zone-boundary point k = (0, 1, 0)", "distance_to_the_next_conduction_band_of_its_spin_eV": 0.04, "distance_to_the_conduction_bottom_of_the_other_spin_eV": 1.47, "hole_mass_mₑ": "over 50", "hole_masses_by_direction_mₑ": {"along c": "over 50", "normal to the bc plane": "over 50", "along b": "over 50"}, "hole_mass_within_layers_mₑ": "over 50", "hole_density_of_states_mass_mₑ": 21, "effective_density_of_valence_states_at_300_K_per_cm3": 2.4e+21, "valence_top_at": "zone-boundary point k = (0, 1, 0)", "distance_to_the_next_valence_band_of_its_spin_eV": 0.15, "distance_to_the_valence_top_of_the_other_spin_eV": 2.3}, "ground_state": {"method": "r²SCAN+rVV10", "program": "dft", "energy_above_hull_meV_per_atom": 84, "magnetic_order": "ferrimagnetic", "kind_of_order_is_decided_in_this_method": false}, "notes_on_the_results": {"notes": ["Electrons, whose edge lies at the zone-boundary point k = (0, 1, 0): 100 mₑ along b, 110 at 5° from [101] and 230 at 3° from [10−1], with a harmonic mean of 130. Within the layers the mass runs from 100 mₑ along b to 170 along a, with a harmonic mean of 130. Their density-of-states mass, that of one band with both spins which would hold as many carriers as all their valleys do, is 18.3 mₑ. At the edge's own wavevector, the next band of its spin lies 0.11 eV higher. Among the states within 0.1 eV of the edge, that vertical distance falls to about 0.04 eV. The other spin's edge lies about 1.47 eV higher.", "Holes, whose edge lies at the zone-boundary point k = (0, 1, 0): 70 mₑ along c, 1200 normal to the bc plane and 9600 along b, with a harmonic mean of 200. Within the layers the mass runs from 360 mₑ along a to 9600 along b, with a harmonic mean of 690. Their density-of-states mass, that of one band with both spins which would hold as many carriers as all their valleys do, is 21.0 mₑ. At the edge's own wavevector, the next band of its spin lies 0.18 eV lower. Among the states within 0.1 eV of the edge, that vertical distance falls to about 0.15 eV. The other spin's edge lies about 2.30 eV lower.", "The gap of these bands, 1.06 eV, is well under HSE06's, 3.59, so their edges may be other states than the real ones, or have other shapes.", "The remaining notes are on the crystal's structure and ground state.", "The ground state's moments on plutonium are the spins alone, without the orbital moments that spin–orbit coupling brings. The real moments on plutonium, and their order, may be quite different, or they may vanish.", "The magnetic order is undecided, since the lowest states are too close to rank with confidence."], "on_the_method": {"known_error": "We have no test on magnets or on bands as narrow as its electrons' and holes', whose masses depend strongly on the functional, and whose real carriers often hop as small polarons."}}, "run_times": {"this_property": ["r²SCAN+rVV10 single point with band energies, 4 runs (8 atoms, 162 k-points, spin-polarised): from 2.0 min (bands at 36 k-points) to 3.1 min (bands at 320 k-points) on 16 vCPUs (Intel Xeon), summing to 9.8 min.", "BoltzTraP2, band interpolation and Boltzmann transport (8 atoms, 5 bands, 76 irreducible k-points): 3 s on 4 vCPUs (Intel Xeon).", "Together these used 2.6 vCPU-hours."]}}